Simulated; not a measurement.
{"formula": "NaCaCeBr6", "space_group": "P-31c", "property": "refractive index and optical absorption", "method": {"name": "r²SCAN+U by independent particles, moved to HSE06's gap, without excitons, local fields, phonons or spin–orbit coupling", "program": "dft", "known_error": "We have no test on magnets, and in our tests on 54 other crystals with direct gaps over 1.2 eV, it missed the refractive index measured below the gap by 3% on average."}, "notes": ["Spin–orbit coupling, which is left out, splits a partly filled f shell, and may change the gap and this spectrum markedly.", "The onsets share the error of HSE06's gap. We have no test on such magnets, and in our tests on 44 magnetic insulators of 3d metals HSE06 missed the measured gap by 0.7 eV on average.", "The remaining notes are on the crystal's structure and ground state.", "In our tests on UO₂, CeO₂ and CeF₃, the gap in r²SCAN+U was about 1 to 3 eV too narrow (against the measured gaps in Chen and Kaltsoyannis, J. Phys. Chem. C 126, 11426, 2022; Lukens et al., Chemical Science, 2023; and Itoh et al., Journal of Luminescence, 2009).", "r²SCAN+U can choose the wrong magnetic order, or give one to a crystal that really has none."], "caution": "Some of these results are doubtful; see the notes after them.", "values": {"refractive_index_at_long_wavelengths": 1.67, "electronic_permittivity": 2.77, "refractive_index_at_589_nm": 1.69, "refractive_index_at_589_nm_by_polarisation": {"across c": 1.69, "along c": 1.67}, "birefringence_at_long_wavelengths": 0.021, "birefringence_at_589_nm": 0.022, "abbe_number": 49, "onset_of_direct_absorption_at_1_per_μm_eV": 6.11, "onset_above_band_gap_eV": 1.28, "onset_of_direct_absorption_at_10_per_μm_eV": 7.52, "direct_absorption_at_589_nm_per_μm": 0, "efficiency_of_an_ideal_solar_cell_0.5_μm_thick_by_direct_absorption_percent": 0.0}, "structure": {"cell": {"a": 7.397, "c": 13.057}, "sites": [["Na", "2b", 0, 0, 0], ["Ca", "2c", "1/3", "2/3", 0.25], ["Ce", "2d", "2/3", "1/3", 0.25], ["Br", "12i", 0.003, 0.3474, 0.1261]], "relaxed_in": "r²SCAN+U (U = 1 eV on Ce)", "starting_structure": "a calculated one from the Alexandria database"}, "ground_state": {"method": "r²SCAN+U", "program": "dft", "energy_above_hull_meV_per_atom": 19, "magnetic_order": "ferromagnetic", "kind_of_order_is_decided_in_this_method": false}, "notes_on_the_results": {"notes": ["Every transition is moved up by 2.68 eV, which makes the least direct gap 4.82 eV, as in HSE06. That is also its band gap.", "The transition across r²SCAN+U's least direct gap, at M, is forbidden or nearly so: its Kane energy 2|p|²/m is under 0.01 eV. The first transition at that point whose mean Kane energy is 1 eV or more lies 2.86 eV higher.", "Direct absorption that is under 1 per μm, but can still matter in a thick piece, begins at the least direct gap of 4.82 eV.", "The polarisations' onsets lie close together: their spread, from where one reaches 1 per μm to where all do, is 0.02 eV.", "Up to 12 eV, the mean ε₂, smoothed by 0.1 eV, has peaks of 3.5 at 8.3 eV and 4.7 at 10.3 eV.", "The shift exceeds the gap that it corrects, so the strength of the absorption near the edge is uncertain. Where that absorption is strong, the index is uncertain too, even at long wavelengths. In a magnet one shift for all transitions is crude, and those within an ion's own shell, which colour many such crystals, are missing. r²SCAN+U misplaces the f levels of Ce, so the transitions from or to them are unreliable.", "The remaining notes are on the crystal's structure and ground state.", "The magnetic order is undecided, since the lowest states are too close to rank with confidence. The spins lie 7.4 Å or more apart and hardly couple, so they would be paramagnetic at all but the lowest temperatures."]}, "run_times": {"this_property": ["HSE06 single point with band energies (18 atoms, 18 k-points, bands at 2 k-points, spin-polarised): 5.3 min on 16 vCPUs (Intel Xeon).", "r²SCAN+U single point with independent-particle optics, 2 runs (18 atoms, 75 k-points, spin-polarised): 54 s (1 k-point for the optics, 71 empty bands) and 17 min (140 empty bands, k·p interpolation between the k-points) on 16 vCPUs (Intel Xeon).", "Together these used 6.2 vCPU-hours."]}}